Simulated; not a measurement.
{"formula": "Ta3Al2C", "space_group": "P4_132", "property": "optical response and colour of a metal", "method": {"name": "r²SCAN", "program": "dft", "known_error": "In our tests on 21 metals, its reflectance near 633 nm missed the measured one by 4 percentage points in the median, but by 19 to 28 in copper, TiN and AuAl₂, and in an earlier test by 38 in VN."}, "notes": ["The spectrum is that of independent particles, without local fields or spin–orbit coupling. The free electrons' damping isn't calculated, but taken as 0.1 eV. The transitions between bands are smeared by 0.1 eV, and their lifetimes, which would smooth peaks and dips, are left out.", "A reflectance is a flat surface's at normal incidence, and the colour is that of its mirror reflection in daylight. They and ε are means over polarisations. The film is free-standing and has that mean ε, and the sunlight is AM1.5G. The sphere is far smaller than the wavelength, and a value for a range is a mean over photon energy.", "The lowest plasmon is taken as the first energy at which ε₁ rises through zero with an ε₂ under 2, or under 5 if that zero is sharp. The strongest peak of energy loss can lie far higher. Over 8 eV ε₁ often grazes zero, so the plasmon can be many eV wide, and another zero could have counted. Its energy hasn't been tested against measurement."], "structure": {"cell": {"a": 7.059}, "sites": [["Ta", "12d", 0.125, 0.205, 0.455], ["Al", "8c", 0.0705, 0.0705, 0.0705], ["C", "4a", 0.375, 0.375, 0.375]], "relaxed_in": "r²SCAN", "starting_structure": "a calculated one from the Materials Project"}, "values": {"unscreened_plasma_energy_of_free_electrons_eV": 2.2, "lowest_plasmon_eV": 20.04, "interband_onset_eV": null, "reflectance_percent": {"450 nm": 49, "550 nm": 52, "633 nm": 56, "650 nm": 57}, "permittivity_at_633_nm": {"ε1": 3.1, "ε2": 27}, "interband_ε2": {"0.5 eV": 102, "0.75 eV": 30, "1 eV": 29, "1.25 eV": 24, "1.5 eV": 27, "2 eV": 25, "3 eV": 17, "5 eV": 11}, "colour_CIELAB": {"L*": 78, "a*": 1, "b*": 4, "C*": 4}, "sunlight_absorbed_by_an_opaque_piece_percent": 45, "daylight_through_a_10_nm_film_percent": 20, "absorption_of_a_small_sphere_in_water_um2_per_um3": {"400 to 700 nm": 12, "700 to 1350 nm": 4.3}, "mean_interband_ε2_from_800_to_2500_nm": 36}, "ground_state": {"method": "r²SCAN", "program": "dft", "energy_above_hull_meV_per_atom": 0, "magnetic_order": "none"}, "notes_on_the_results": {"notes": ["The mean ε₁ first rises through zero at 0.14 eV, but with an ε₂ of 239 that is too damped to count as a plasmon. The lowest zero that is sharp, or has little loss, is the plasmon at 20.04 eV.", "Up to 8 eV, the mean ε₂ of the transitions between bands has a local peak of 11 at 6.4 eV. It is already over 1 at 0.3 eV, the lowest energy that is looked at, so no onset is given. A clear window, in which it stays under 1 just above the plasmon, is looked for only where the plasmon lies under 5 eV.", "The absorption of a small sphere of it in water has no strong, clear peak between 0.5 and 5 eV, but rises to 45 μm² per μm³ by 5 eV. The sphere's plasmon needs ε₁ near −3.5 and a small ε₂."]}, "run_times": {"this_property": ["r²SCAN single point with independent-particle optics (24 atoms, 256 k-points, 168 empty bands): 22 min on 4 vCPUs (AMD EPYC)."]}}